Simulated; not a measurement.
{"formula": "Sr2Ca(PO4)2", "space_group": "R-3m", "property": "effective masses", "method": {"name": "r²SCAN without spin–orbit coupling or phonons, as the bare bands' conductivity masses, averaged over each edge's carriers at 300 K", "program": "The DFT code and BoltzTraP2 26.3.1", "known_error": "We have no test on bands as narrow as its holes', whose masses depend strongly on the functional, and whose real carriers often hop as small polarons, while in our tests the electrons' masses of 12 semiconductors were 8% off HSE06's."}, "notes": ["A carrier's mass is the harmonic mean over directions.", "The distance to the next band is the least at one k-point, among the states within 0.1 eV of the edge.", "Coordinates of k are in the reciprocal axes of the conventional cell.", "The remaining notes are on the crystal's structure and ground state.", "The gap in r²SCAN is typically 20 to 30% too narrow, by our tests."], "values": {"electron_mass_mₑ": 0.55, "electron_masses_by_direction_mₑ": {"in the ab plane": 0.51, "along c": 0.65}, "electron_density_of_states_mass_mₑ": 0.54, "effective_density_of_conduction_states_at_300_K_per_cm3": 9.9e+18, "conduction_bottom_at": "Γ", "distance_to_the_next_conduction_band_eV": 0.62, "hole_mass_mₑ": 3.1, "hole_masses_by_direction_mₑ": {"in the ab plane": 5.0, "along c": 1.8}, "hole_density_of_states_mass_mₑ": 5.8, "effective_density_of_valence_states_at_300_K_per_cm3": 3.5e+20, "valence_top_at": "zone-boundary point k = (0, 0, 1.5)", "distance_to_the_next_valence_band_eV": 0.0}, "structure": {"cell": {"a": 5.348, "c": 19.52}, "sites": [["Sr", "6c", 0, 0, 0.2049], ["Ca", "3a", 0, 0, 0], ["P", "6c", 0, 0, 0.4037], ["O", "6c", 0, 0, 0.3258], ["O", "18h", 0.1576, 0.8424, 0.5696]], "relaxed_in": "r²SCAN", "starting_structure": "a calculated one, made by putting other elements into a structure from the Materials Project or the Crystallography Open Database and relaxing it with the learned potential PET-OMat"}, "ground_state": {"method": "r²SCAN", "program": "dft", "energy_above_hull_meV_per_atom": 14, "magnetic_order": "none"}, "notes_on_the_results": {"notes": ["Two bands meet at the valence top."]}, "run_times": {"this_property": ["r²SCAN single point with band energies (13 atoms, 108 k-points, bands at 40 k-points): 21 s on 4 vCPUs (AMD EPYC).", "r²SCAN single point with band energies, 4 runs (13 atoms, 108 k-points): from 8 s to 16 s (both of those: bands at 320 k-points) on 16 vCPUs (AMD EPYC), summing to 43 s.", "BoltzTraP2, band interpolation and Boltzmann transport (13 atoms, 8 bands, 305 irreducible k-points): 6 s on 4 vCPUs (Intel Xeon).", "Together these used 13 vCPU-minutes."]}}